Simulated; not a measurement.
{"formula": "Ra2NiCl6", "space_group": "Fm-3m", "property": "electric field gradients and quadrupole couplings", "method": {"name": "r²SCAN+U+rVV10 (U = 2.4 eV on Ni)", "program": "our DFT code", "known_error": "These runs use our DFT code's usual PAW data, as the ground state did."}, "notes": ["The gradients are for atoms at rest. Vzz is the tensor's principal value of largest size. A coupling is the size of eQVzz/h, for the isotope's tabulated quadrupole moment Q (Stone, IAEA, INDC(NDS)-0833, 2021).", "We haven't compared a gradient at Ra with measurement, so the known error doesn't cover it.", "The gradients are those of the magnetic state, whose order, uneven filling of the orbitals or slight distortion can give a site a gradient or an asymmetry that the structure's symmetry forbids. Where it makes a site's atoms differ, the largest is given. An NQR line leaves out the hyperfine field of that order, which would split it.", "The values leave out spin–orbit coupling.", "The remaining notes are on the crystal's structure and ground state.", "Nearly all the compounds of Ra from which the hull is built are copies of like elements' compounds, so a missing competing phase is likelier than usual.", "In our tests on five chlorides and bromides, the gap in r²SCAN with a U was up to 1.5 eV too narrow.", "r²SCAN+U+rVV10 can choose the wrong magnetic order, or give one to a crystal that really has none."], "structure": {"cell": {"a": 9.686}, "sites": [["Ra", "8c", 0.25, 0.25, 0.25], ["Ni", "4a", 0, 0, 0], ["Cl", "24e", 0.246, 0, 0]], "relaxed_in": "r²SCAN+U+rVV10 (U = 2.4 eV on Ni)", "starting_structure": "a guess, made by putting other elements into a known structure and scaling its cell"}, "values": {"sites": {"Ra": {"Vzz_1e21_V_per_m2": 0.005, "asymmetry": 0.0}, "Ni": {"Vzz_1e21_V_per_m2": -0.036, "asymmetry": 0.0, "isotope": "61Ni", "quadrupole_coupling_size_MHz": 0.142, "highest_NQR_line_MHz": 0.071}, "Cl": {"Vzz_1e21_V_per_m2": 3.02, "asymmetry": 0.0, "Vzz_axis": "along ⟨100⟩ (towards a neighbouring Ni)", "isotope": "35Cl", "quadrupole_coupling_size_MHz": 5.96, "highest_NQR_line_MHz": 2.98}}}, "ground_state": {"method": "r²SCAN+U+rVV10", "program": "our DFT code", "energy_above_hull_meV_per_atom": 0, "magnetic_order": "antiferromagnetic"}, "notes_on_the_results": {"notes": ["Among the atoms of Cl, Vzz lies along 3 different directions.", "By Löwdin's projections in our DFT code, Cl's p orbital along the axis of Vzz holds 1.81 electrons, and the two across it 1.84 each on average. These counts move charge from anions to cations, so they compare only between sites with like neighbours, and to about 0.03 electron. In our tests an imbalance of under 0.2 electron followed the gradient poorly.", "The gradient at Ni is less sure than the known error says. In our repeats of gradients over 0.3 × 10²¹ V/m² that passed our other checks, our DFT code's and VASP's sizes differed by over a quarter at 17 of 48 sites of Ni, against 4% of the sites of most other elements.", "The remaining notes are on the crystal's structure and ground state.", "The crystal's relaxation began in space group P2_1/c with 18 atoms in the primitive cell, and ended within 0.03 Å of the higher symmetry of space group Fm-3m."]}, "run_times": {"this_property": ["Our DFT code, r²SCAN+U+rVV10 single point with electric field gradients (18 atoms, 96 k-points, spin-polarised): 17 s on 16 vCPUs (Intel Xeon).", "Our DFT code, r²SCAN+U+rVV10 single point (18 atoms, 96 k-points, spin-polarised): 40 s on 16 vCPUs (Intel Xeon).", "Together these used 15 vCPU-minutes."]}}